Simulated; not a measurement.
{"formula": "Ge3TeSe2", "space_group": "P3m1", "property": "point defect", "of": {"defect": "interstitial Se"}, "method": {"name": "r²SCAN+rVV10 supercell at one k-point, searched from several starting structures in PBEsol, corrected for its size, and set against HSE06's band edges", "program": "VASP 6.6.1, with our DFT code for the band edges and the permittivity, and pydefect 0.10.1 for the correction"}, "notes": ["Charges from 0 to −2 were calculated, in a supercell of 54 atoms whose images lie 12.0 Å apart. There, at one mean-value k-point, away from Γ, VASP relaxed nine defect structures with PBEsol, and then, with r²SCAN+rVV10, the best at each charge that the defect held. A relaxation stops, often at its first step in the second functional, once it is predicted to gain under 4 meV more in the first or 8 meV in the second, and that gain is counted. One that runs out of steps may have up to 50 meV left. The size correction (after Kumagai and Oba) uses a static permittivity of 35 to 99 by axis.", "Only its likeliest places were calculated, so a lower one may have been missed. Only the nearest neighbours are listed, so longer bonds may be left out.", "The remaining notes are on the crystal's structure and ground state.", "Without spin–orbit coupling, a narrow gap in r²SCAN+rVV10 of a compound of Sb, Te, Hg or Tl can be too wide as well as too narrow.", "With spin–orbit coupling a gap in r²SCAN+rVV10 is usually too narrow, so it needn't be nearer the real one than the gap without."], "caution": "Some of these results are doubtful; see the notes after them.", "values": {"host_band_gap_eV": 0.69, "stable_charges": [0, -2], "further_charges_may_be_stable": true, "transition_levels": [{"charges": "0/-2", "above_valence_band_eV": 0.55, "below_conduction_band_eV": 0.15}], "formation_energy_with_fermi_level_at_valence_band_top_eV": {"0": 2.15, "-1": 3.16, "-2": 3.24}, "formation_energy_with_fermi_level_in_mid_gap_eV": 2.15, "growth_for_these_energies": {"favours_the_defect": "most", "chemical_potentials_from_elements_at_0_K_eV": {"Se": -0.42}, "in_equilibrium_with": ["the phases into which the crystal would decompose, in its place", "solid GeSe from Alexandria", "solid GeSe₂ from the Materials Project"]}, "opposite_growth": {"chemical_potentials_from_elements_at_0_K_eV": {"Se": -0.48}, "in_equilibrium_with": ["the phases into which the crystal would decompose, in its place", "elemental Ge", "solid GeSe from Alexandria"], "adds_to_formation_energy_eV": 0.07}}, "structure": {"cell": {"a": 4.007, "c": 10.456}, "sites": [["Ge", "1a", 0, 0, 0], ["Ge", "1b", "1/3", "2/3", 0.323], ["Ge", "1c", "2/3", "1/3", 0.6801], ["Te", "1a", 0, 0, 0.4702], ["Se", "1b", "1/3", "2/3", 0.8038], ["Se", "1c", "2/3", "1/3", 0.1246]], "relaxed_in": "r²SCAN+rVV10", "starting_structure": "a calculated one from the Open Quantum Materials Database"}, "ground_state": {"method": "r²SCAN+rVV10", "program": "our DFT code", "energy_above_hull_meV_per_atom": 55, "magnetic_order": "none"}, "notes_on_the_results": {"notes": ["Aligned by the mean electrostatic potential, HSE06's valence-band top lies 0.06 eV below r²SCAN+rVV10's, and its conduction-band bottom 0.09 eV above r²SCAN+rVV10's, whose gap is 0.54 eV with the supercell's settings. These values leave out spin–orbit coupling, which narrows the ground state's gap by 0.12 eV. Unless it is said below, a deep level stays put while those edges move, so its depth changes by that edge's shift.", "The level (0/−2) takes more than one electron at once (negative U), and there the charge −1 lies 0.46 eV higher.", "At a charge of −2, it has 4 Ge at 2.45 to 2.76 Å, and one Ge atom has moved 1.1 Å away from it. At a charge of 0, it has 1 Te at 2.49 Å and 3 Ge at 2.61 to 2.66 Å, and one Te atom has moved 1.3 Å away from it.", "These energies put the crystal 55 meV per atom above its competing phases of other formulas, so it is taken as level with them, which narrows the chemical potentials' range or fixes them. From its element at 0 K, whatever else that would form, it costs 0.42 eV less.", "No run was made at a positive charge, since the search stops where PBEsol shows no level of the defect's own for more holes, so such a state isn't ruled out. That near the conduction-band bottom, and at so high a charge, (0/−2) may not lie in the gap at all, given the error of the correction for the cell's size.", "No growth is in equilibrium with so unstable a crystal. Its own atoms' chemical potentials are on average 0.06 eV higher than those that are used, and one element's may be many times that, which would shift the formation energies, but not the levels."], "on_the_method": {"known_error": "This sort of defect wasn't checked systematically, but donors' levels deeper than 0.1 eV were 0.4 eV from measured ones on average, and anion vacancies' 0.6 eV; formation energies were 0.5 eV off for Schottky and Frenkel pairs, nearly all in halides, and a like calculation of neutral oxygen vacancies was 0.8 eV off."}}, "run_times": {"this_property": ["Our DFT code, r²SCAN single point, 2 runs (6 atoms): 5 s (72 k-points) and 8 s (243 k-points) on 4 vCPUs.", "Our DFT code, r²SCAN single point with band energies (6 atoms, 192 k-points, bands at 124 k-points): 11 s on 16 vCPUs (Intel Xeon).", "Our DFT code, r²SCAN single point with band energies, 2 runs (6 atoms, 192 k-points): 6 s (bands at 15 k-points) and 14 s (bands at 39 k-points) on 4 vCPUs.", "Our DFT code, HSE06 single point with band energies, 2 runs (6 atoms, 144 k-points): 58 s (bands at 1 k-point) and 1.9 min (bands at 5 k-points) on 16 vCPUs.", "Our DFT code, r²SCAN single point with band energies (6 atoms, 144 k-points, bands at 4 k-points): 9 s on 4 vCPUs (Intel Xeon Platinum 8488C).", "Our DFT code, r²SCAN DFPT Γ-point phonons, permittivity and Born charges with their ground state (6 atoms, 243 k-points, 1,125-point k-mesh for the density and further k-points of its own for the field's response): 12 min on 4 vCPUs (Intel Xeon Platinum 8488C).", "pydefect, finite-size charge corrections, 6 runs: 2 to 3 s each on 4 vCPUs (AMD EPYC), summing to 17 s.", "Its runs, timed or not, include those on the perfect crystal, and any on an element, but not those behind its hull of competing phases."]}}